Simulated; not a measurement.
{"formula": "Bi4MgO8", "space_group": "P-1", "property": "Seebeck coefficient against doping and temperature", "of": {"carriers": "electrons"}, "method": {"name": "Boltzmann equation at a constant relaxation time, on HSE06's bands with spin–orbit coupling, as our own script fitted them to its levels and r²SCAN's", "program": "The DFT code and BoltzTraP2 26.3.1", "known_error": "In our only tests with gaps over 1 eV in r²SCAN, on three oxides and TiCoSb, whose gaps reach 2.2 eV, it fell short of all 14 measured coefficients, typically by a third."}, "notes": ["BoltzTraP2 interpolated the bands from 586 k-points that symmetry leaves distinct, and misses further points near the edges by about 1 meV.", "Each mass is that of one parabolic band with as many electrons and the same conductivity or Seebeck coefficient.", "The values without an axis are for grains of all orientations side by side. In so low a symmetry the axes are the conductivity's principal ones, which are found anew at each doping and temperature.", "While one sign of carrier conducts, the coefficient depends on how the relaxation time changes with energy, and not on its length. The second set of values has scattering in proportion to the density of states, which in doped crystals missed measurements by more, nearly always falling short, and sometimes had the wrong sign.", "The highest power factor is sought among the dopings of 10¹⁷ to 10²¹ per cm³ that give the coefficient the carriers' own sign, and leave the Fermi level within 0.5 eV of the gap.", "Doping only moves the Fermi level in the static crystal's bands, which is crude at 10²¹ per cm³. Phonon drag and polarons are left out, and whether the crystal can be so doped or so heated isn't calculated."], "caution": "Some of these results are doubtful; see the notes after them.", "structure": {"cell": {"a": 6.262, "b": 6.27, "c": 6.454, "alpha": 110.5, "beta": 111.82, "gamma": 104.56}, "sites": [["Bi", "1a", 0, 0, 0], ["Bi", "1f", 0.5, 0, 0.5], ["Bi", "2i", 0.2978, 0.4944, 0.7212], ["Mg", "1c", 0, 0.5, 0], ["O", "2i", 0.0048, 0.6644, 0.7684], ["O", "2i", 0.0466, 0.8475, 0.2528], ["O", "2i", 0.3984, 0.6381, 0.1327], ["O", "2i", 0.4153, 0.1889, 0.2351]], "relaxed_in": "r²SCAN", "starting_structure": "a calculated one from the Materials Project"}, "values": {"net_doping_per_cm3": [1e+18, 1e+19, 1e+20, 1e+21], "seebeck_coefficient_microvolt_per_K": {"300 K": [-536, -338, -148, -38], "600 K": [-616, -418, -225, -73], "900 K": [-666, -468, -273, -101]}, "seebeck_coefficient_with_scattering_by_density_of_states_microvolt_per_K": {"300 K": [-501, -304, -113, -21], "600 K": [-570, -372, -178, -38], "900 K": [-616, -418, -223, -58]}, "seebeck_coefficient_by_axis_microvolt_per_K": {"best conducting": {"300 K": [-536, -338, -148, -40], "600 K": [-617, -419, -226, -76], "900 K": [-669, -471, -276, -104]}, "second": {"300 K": [-535, -337, -146, -34], "600 K": [-612, -414, -220, -64], "900 K": [-658, -460, -264, -88]}, "third": {"300 K": [-542, -344, -155, -36], "600 K": [-622, -424, -230, -86], "900 K": [-679, -482, -287, -126]}}, "conductivity_over_relaxation_time_1e18_per_ohm_m_s": {"300 K": [0.041, 0.41, 4.0, 27], "600 K": [0.036, 0.36, 3.4, 25], "900 K": [0.031, 0.31, 3.0, 24]}, "conductivity_over_relaxation_time_by_axis_1e18_per_ohm_m_s": {"best conducting": {"300 K": [0.078, 0.78, 7.6, 53], "600 K": [0.068, 0.68, 6.6, 50], "900 K": [0.06, 0.6, 5.8, 47]}, "second": {"300 K": [0.039, 0.39, 3.7, 23], "600 K": [0.033, 0.33, 3.2, 22], "900 K": [0.028, 0.28, 2.7, 20]}, "third": {"300 K": [0.006, 0.06, 0.6, 3.9], "600 K": [0.0055, 0.055, 0.54, 4.0], "900 K": [0.005, 0.05, 0.49, 4.1]}}, "undoped_seebeck_coefficient_microvolt_per_K": {"900 K": -458}, "undoped_seebeck_coefficient_with_scattering_by_density_of_states_microvolt_per_K": {"900 K": -796}, "undoped_seebeck_coefficient_by_axis_microvolt_per_K": {"best conducting": {"900 K": -791}, "second": {"900 K": -448}, "third": {"900 K": 612}}, "undoped_conductivity_over_relaxation_time_1e18_per_ohm_m_s": {"900 K": 0.00036}, "undoped_conductivity_over_relaxation_time_by_axis_1e18_per_ohm_m_s": {"best conducting": {"900 K": 0.00058}, "second": {"900 K": 0.00033}, "third": {"900 K": 0.00018}}, "undoped_carriers_of_each_sign_per_cm3": {"900 K": 8500000000000000.0}, "fermi_level_above_the_conduction_band_bottom_eV": {"300 K": [-0.1, -0.04, 0.04, 0.22], "600 K": [-0.26, -0.14, 0.0, 0.21], "900 K": [-0.43, -0.25, -0.06, 0.19]}, "conductivity_mass_in_electron_masses": {"300 K": [0.68, 0.69, 0.71, 1.1], "600 K": [0.79, 0.79, 0.82, 1.1], "900 K": [0.91, 0.91, 0.94, 1.2]}, "seebeck_mass_in_electron_masses": {"300 K": [1.4, 1.4, 1.3, 1.3], "600 K": [1.3, 1.3, 1.3, 1.3], "900 K": [1.3, 1.3, 1.3, 1.2]}, "highest_power_factor_over_relaxation_time_1e10_W_per_m_K2_s": {"300 K": 8.7, "600 K": 19, "900 K": 29}, "doping_at_that_power_factor_per_cm3": {"300 K": 9e+19, "600 K": 2e+20, "900 K": 4e+20}, "seebeck_coefficient_at_that_power_factor_microvolt_per_K": {"300 K": -159, "600 K": -157, "900 K": -164}, "gap_of_these_bands_eV": 1.68}, "ground_state": {"method": "r²SCAN", "program": "dft", "energy_above_hull_meV_per_atom": 89, "magnetic_order": "none"}, "notes_on_the_results": {"notes": ["The bands are r²SCAN's, corrected by a fit to HSE06's own levels at 44 k-points. Near the edges the fit misses a point that is left out of it by about 5 meV, on average.", "The bands have a gap of 1.68 eV, against a gap of 1.09 eV in r²SCAN with spin–orbit coupling.", "Within 0.3 eV of their bottom, the conduction bands have minima at the zone-boundary point k = (0.5, 0, 0) (one valley). Here k is in the reciprocal axes of the conventional cell. Valleys with a barrier of under 15 meV between them count as one.", "The undoped values hang on the gap, and the coefficient above all on the assumption that electrons and holes have the same relaxation time. At 900 K they hold only for a perfect crystal, since a real one's defects can outnumber so few carriers. At 900 K the coefficient can be tens of μV/K off, since the sums count no state over 18 kT from the Fermi level. At 300 and 600 K the gap is too wide for the sums to give them.", "The remaining notes are on the crystal's structure and ground state.", "Learned potentials relaxed some other structures of this formula and put them higher, and DFT didn't calculate them, so one may still be lower.", "At its size, the gap in r²SCAN is typically 20 to 40% too narrow, by our tests, and can be under half the real one."]}, "run_times": {"this_property": ["r²SCAN+SOC single point with band energies, 9 runs (13 atoms, 4×4×4 k-mesh): from 26 s (bands at 31 k-points) to 62 s (bands at 103 k-points) on 16 vCPUs, summing to 6.2 min.", "Gaussian-process model of a hybrid's correction to the bands, 3 runs: 2 s each on 4 vCPUs (AMD EPYC), summing to 6 s.", "HSE06+SOC single point with band energies, 2 runs (13 atoms, 3×3×3 k-mesh, light settings): 2.5 min (bands at 18 k-points) and 2.5 min (bands at 12 k-points) on 16 vCPUs (Intel Xeon).", "BoltzTraP2, band interpolation and Boltzmann transport (13 atoms, 5 bands, 586 irreducible k-points): 9 s on 4 vCPUs (AMD EPYC).", "BoltzTraP2, band interpolation and search for valleys (13 atoms, 5 bands, 586 irreducible k-points): 6 s on 4 vCPUs (AMD EPYC).", "Together these used 3.0 vCPU-hours."]}}